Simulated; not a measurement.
{"formula": "LaPdAu4", "space_group": "F-43m", "property": "optical response and colour of a metal", "method": {"name": "r²SCAN", "program": "dft", "known_error": "In our tests on 21 metals, its reflectance near 633 nm missed the measured one by 4 percentage points in the median, but by 19 to 28 in copper, TiN and AuAl₂, and in an earlier test by 38 in VN."}, "notes": ["The spectrum is that of independent particles, without local fields or spin–orbit coupling. The free electrons' damping isn't calculated, but taken as 0.1 eV. The transitions between bands are smeared by 0.1 eV, and their lifetimes, which would smooth peaks and dips, are left out.", "A reflectance is a flat surface's at normal incidence, and the colour is that of its mirror reflection in daylight. They and ε are means over polarisations. The film is free-standing and has that mean ε, and the sunlight is AM1.5G. The sphere is far smaller than the wavelength, and a value for a range is a mean over photon energy.", "r²SCAN puts the filled d bands of Au too high, so any transitions from them begin too low, in a true metal by some tenths of an eV. r²SCAN misplaces the f levels of La, so the transitions from or to them are unreliable.", "The lowest plasmon is taken as the first energy at which ε₁ rises through zero with an ε₂ under 2, or under 5 if that zero is sharp. The strongest peak of energy loss can lie far higher. Over 8 eV ε₁ often grazes zero, so the plasmon can be many eV wide, and another zero could have counted. Its energy hasn't been tested against measurement."], "structure": {"cell": {"a": 7.826}, "sites": [["La", "4a", 0, 0, 0], ["Pd", "4c", 0.25, 0.25, 0.25], ["Au", "16e", 0.6242, 0.6242, 0.6242]], "relaxed_in": "r²SCAN", "starting_structure": "a calculated one from the Alexandria database"}, "values": {"unscreened_plasma_energy_of_free_electrons_eV": 4.33, "lowest_plasmon_eV": 9.72, "interband_onset_eV": null, "reflectance_percent": {"450 nm": 53, "550 nm": 53, "633 nm": 57, "650 nm": 58}, "permittivity_at_633_nm": {"ε1": -4.6, "ε2": 16}, "interband_ε2": {"0.5 eV": 53, "0.75 eV": 37, "1 eV": 30, "1.25 eV": 27, "1.5 eV": 24, "2 eV": 16, "3 eV": 7.6, "5 eV": 7.4}, "plasmonic_quality_−ε1/ε2_at_633_nm": 0.28, "colour_CIELAB": {"L*": 78, "a*": 2, "b*": 1, "C*": 2}, "sunlight_absorbed_by_an_opaque_piece_percent": 41, "daylight_through_a_10_nm_film_percent": 29, "absorption_of_a_small_sphere_in_water_um2_per_um3": {"400 to 700 nm": 22, "700 to 1350 nm": 5.4}, "mean_interband_ε2_from_800_to_2500_nm": 32}, "ground_state": {"method": "r²SCAN", "program": "dft", "energy_above_hull_meV_per_atom": 82, "magnetic_order": "none"}, "notes_on_the_results": {"notes": ["The mean ε₁ first rises through zero at 3.22 eV, but with an ε₂ of 5.8 that is too damped to count as a plasmon. The lowest zero that is sharp, or has little loss, is the plasmon at 9.72 eV.", "Up to 8 eV, the mean ε₂ of the transitions between bands has a local peak of 13 at 4.1 eV. It is already over 1 at 0.3 eV, the lowest energy that is looked at, so no onset is given. A clear window, in which it stays under 1 just above the plasmon, is looked for only where the plasmon lies under 5 eV.", "Between 0.5 and 5 eV, a small sphere of it in water absorbs with its most prominent peak at 3.12 eV, where its cross-section for each volume is 49 μm² per μm³ and ε is −1.6 + 6.3i. By 5 eV that cross-section has risen further, to 72. The sphere's plasmon needs ε₁ near −3.5 and a small ε₂."]}, "run_times": {"this_property": ["r²SCAN single point with independent-particle optics (6 atoms, 8×8×8 k-mesh, 106 bands, k·p interpolation between the k-points): 70 s on 4 vCPUs (Intel Xeon)."]}}